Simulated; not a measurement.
{"formula": "HfFeCoIn", "space_group": "F-43m", "property": "lattice thermal conductivity", "of": {"temperature_K": 300}, "method": {"name": "the phonons' Boltzmann equation with three-phonon, four-phonon and isotope scattering but none by electrons or spins, and wave-like tunnelling between branches, on forces from r²SCAN", "program": "The DFT code, phono3py 4.13 and FourPhonon 1.3, with our own scripts for the force constants", "known_error": "Our test against measurement left out runs that failed such a check."}, "notes": ["The crystal is taken as perfectly ordered, and any mixing of its elements on one kind of site, as in a solid solution, would usually lower the conductivity, and greatly if their masses differ widely.", "The supercells' electrons are smeared by 0.2 eV, which weakens any anomaly that comes from the Fermi surface.", "Wavevectors q are in the reciprocal axes of the conventional cell.", "The values leave out spin–orbit coupling.", "The remaining notes are on the crystal's structure and ground state.", "r²SCAN puts the magnetic metals Cr, Fe and Co too low in energy beside many of their compounds, so one that has been made can seem unstable, most of all where that element is among its competing phases.", "r²SCAN can give a metal moments that are too large, or that the real one lacks, and can choose the wrong order."], "caution": "Some of these results are doubtful; see the notes after them.", "values": {"conductivity_W_per_m_K": null}, "structure": {"cell": {"a": 6.292}, "sites": [["Hf", "4a", 0, 0, 0], ["Fe", "4c", 0.25, 0.25, 0.25], ["Co", "4d", 0.75, 0.75, 0.75], ["In", "4b", 0.5, 0.5, 0.5]], "relaxed_in": "r²SCAN", "starting_structure": "a calculated one from the Open Quantum Materials Database"}, "ground_state": {"method": "r²SCAN", "program": "dft", "energy_above_hull_meV_per_atom": 164, "magnetic_order": "antiferromagnetic"}, "notes_on_the_results": {"notes": ["The conductivity isn't settled, since the fitted force constants miss the cubic forces by 33.8%, where the limit is 25%. That is a failure of the fit, which in a magnet or a metal can come of the electrons changing their state as the atoms move.", "The solution itself came to 8.45 W/(m K), as a mean over directions. That and the figures below may be far off, and count as no values. The force constants were fitted to the forces in 62 randomly displaced supercells, without the long-range forces of Born charges, which need a gap.", "The forces are those of the antiferromagnetic state that was calculated, at 0 K. Its spins then have less symmetry than the crystal, so the fit averages the force constants over their domains, and misses the harmonic forces by 6.8%. Heat that the spins carry is left out, and so is their scattering of phonons. That scattering would lower the lattice's part, above all where the spins are disordered. In r²SCAN the crystal has no gap, or one of under 0.1 eV. Heat that electrons carry, which is most of a good metal's, is left out, and so is their scattering of phonons. In our test, InAs, InSb and black phosphorus, whose calculated gaps are under 0.1 eV, came within 13% of their measured conductivities. Cu, TiC and θ-TaN came within 15% of the lattice's part in published calculations that have that scattering, but W was 4 times as high. Al was about 2 to 3.5 times as high as published even without it. TiN, HfN, TaC and NbC, which were checked for their high values, were 4 to 9 times as high as published lattice parts.", "The heat capacity is 2.52 MJ/(m³ K). In displacements as large as classical thermal motion's, the cubic forces are 15% of the harmonic ones. The strongest bonds set that figure, which says little of a loosely held atom. Over all the modes, most of which carry little heat, the phonons' widths are on average 0.7% of their frequencies. Four-phonon collisions make 7% of the scattering of those that carry the heat.", "Half of the heat is carried by phonons below 74 cm⁻¹, and nine tenths below 140, in a spectrum that reaches 227 and whose widest gap runs from 163 to 185. Half is carried by free paths of over 28 nm, in modes that hold 2.9% of the heat capacity. Half is carried by phonons that are faster than 2.4 km/s, and half by those that live longer than 15 ps. These medians follow whichever modes still carry the heat, so more scattering can raise them.", "By frequency, 17% of the heat is carried below 40 cm⁻¹, and from there, in steps of 20 cm⁻¹, the shares are 20, 20, 15, 7, 11 and 8%, with 1% above 160. By branch, counted from the lowest at each wavevector, the first 6 carry 25, 26, 27, 8, 9 and 4%, and the other 6 together 1%.", "These are the 8 modes with the largest shares of the heat on this mesh of 3,375 wavevectors, each with its number of equivalent wavevectors, its frequency, speed and lifetime, and their joint share: branch 3 at q = (1/15, 1/15, 1/15), ×8, 29 cm⁻¹, 4.7 km/s, 62 ps, 4.6%; branch 3 at q = (1/5, 1/15, 1/15), ×24, 52 cm⁻¹, 4.3 km/s, 25 ps, 3.2%; branch 2 at q = (1/3, 1/5, 1/15), ×48, 59 cm⁻¹, 2.6 km/s, 24 ps, 2.0%; branch 3 at q = (2/15, 2/15, 0), ×12, 46 cm⁻¹, 4.4 km/s, 23 ps, 1.8%; branch 2 at q = (1/5, 1/15, 1/15), ×24, 33 cm⁻¹, 2.8 km/s, 30 ps, 1.8%; branch 3 at q = (1/5, 1/5, 1/15), ×24, 69 cm⁻¹, 4.0 km/s, 16 ps, 1.6%; branch 3 at q = (2/15, 0, 0), ×6, 30 cm⁻¹, 4.2 km/s, 37 ps, 1.6%; branch 3 at q = (4/15, 2/15, 0), ×24, 69 cm⁻¹, 4.0 km/s, 15 ps, 1.6%. The modes nearest Γ also stand for the longer waves that the mesh misses, so their shares, and those of the lowest frequencies, depend on the mesh.", "It would be 9% higher without four-phonon scattering, 1% higher with one isotope of each element, and 1% higher by relaxation times. Tunnelling between modes gives 1% of it, or 0.10 W/(m K), which is left out of the shares of the heat above. Our own correction for the longest sound waves, which phono3py's mesh samples poorly, gives 6% of the conductivity. In grains of 100 nm, whose walls scatter every phonon, it is 6.00 W/(m K), or 71% as much. Of the heat in those grains, tunnelling aside, half is carried below 84 cm⁻¹ and nine tenths below 142, and the lowest three branches carry 72%.", "By the fitted force constants, the lowest optical mode at Γ is 163 cm⁻¹, with 51% of its kinetic energy on In and 47% on Hf; and the lowest mode of the waves that double the cell, at L, is 102 cm⁻¹, moving the atoms mostly across the wavevector, with 79% of its kinetic energy on Hf and 11% on Co. A mode can be low because its atoms are heavy, so these shares needn't show which atom is held most loosely.", "Its harmonic spectrum, by frozen waves, has a mode of 221i cm⁻¹ at X. Harmonic force constants are symmetric, but those from this crystal's frozen waves depart from that by up to 2 eV/Å², where under 0.01 is usual. So the waves' forces are unsound, perhaps because the electrons didn't keep one state as the atoms moved, and they don't show whether the crystal would distort. The same may have spoilt the numbers here. r²SCAN can invent an imaginary mode in a magnetic metal: in our test it gave a stable ferromagnet (hcp Co) a large one, in two programs. In those waves only one wavevector has an imaginary mode, as in that test, so it may well be invented, and the same error may be in the other modes.", "The remaining notes are on the crystal's structure and ground state.", "In its magnetic order, a distortion strains the crystal by up to 1.8%, which is averaged out in the structure that is given."]}, "run_times": {"this_property": ["Drawing of randomly displaced supercells: 1 s on 4 vCPUs (AMD EPYC).", "r²SCAN single point, 66 runs (spin-polarised): from 77 s (24 atoms, 48 k-points) to 18 min (40 atoms, 48 k-points) on 16 vCPUs, summing to 6.1 h.", "phono3py and FourPhonon, phonon Boltzmann transport with three-phonon scattering and randomly sampled four-phonon processes, after a fit of force constants to given forces (4 atoms, 3,375 three-phonon q-points): 1.8 min on 16 vCPUs (AMD EPYC).", "Together these used 99 vCPU-hours."]}}